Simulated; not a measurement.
{"formula": "La2ScZrPt2", "space_group": "Ibam", "property": "electric field gradients and quadrupole couplings", "method": {"name": "r²SCAN", "program": "dft", "known_error": "These runs use's own PAW data, which differ from the ground state's."}, "notes": ["The gradients are for atoms at rest. Vzz is the tensor's principal value of largest size. A coupling is the size of eQVzz/h, for the isotope's tabulated quadrupole moment Q (Stone, IAEA, INDC(NDS)-0833, 2021).", "Spin–orbit coupling is left out, which can move the gradients at and beside Pt. In our tests it moved some heavy elements' by next to nothing, and Bi's in Bi₂Se₃ by over half.", "We haven't compared a gradient at Pt with measurement, so the known error doesn't cover it."], "caution": "Some of these results are doubtful; see the notes after them.", "structure": {"cell": {"a": 6.669, "b": 13.692, "c": 6.672}, "sites": [["La", "8j", 0.245, 0.1894, 0], ["Sc", "4a", 0, 0, 0.25], ["Zr", "4b", 0.5, 0, 0.25], ["Pt", "8j", 0.2448, 0.4003, 0]], "relaxed_in": "r²SCAN", "starting_structure": "a calculated one from the Alexandria database"}, "values": {"sites": {"La": {"Vzz_1e21_V_per_m2": 2.07, "asymmetry": 0.11, "isotope": "139La", "quadrupole_coupling_size_MHz": 10.3, "highest_NQR_line_MHz": 2.2}, "Sc": {"Vzz_1e21_V_per_m2": 2.17, "asymmetry": 0.18, "isotope": "45Sc", "quadrupole_coupling_size_MHz": 11.6, "highest_NQR_line_MHz": 2.47}, "Zr": {"Vzz_1e21_V_per_m2": 4.84, "asymmetry": 0.1, "isotope": "91Zr", "quadrupole_coupling_size_MHz": 20.6, "highest_NQR_line_MHz": 6.17}, "Pt": {"Vzz_1e21_V_per_m2": 14.2, "asymmetry": 0.1, "Vzz_axis": "towards a neighbouring La"}}}, "ground_state": {"method": "r²SCAN", "program": "dft", "energy_above_hull_meV_per_atom": 0, "magnetic_order": "none"}, "notes_on_the_results": {"notes": ["Among the atoms of Pt, Vzz lies along 2 different directions.", "By Löwdin's projections in the DFT code, Pt's d orbitals hold 8.89 electrons, and dxy + dx²−y² − (dxz + dyz)/2 − dz² is −0.01, with z along the axis of Vzz. These counts move charge from anions to cations, so they compare only between sites with like neighbours, and to about 0.03 electron. A positive imbalance makes Vzz more positive, but uneven p orbitals, which aren't counted, often outweigh it.", "The gradient at Pt is what is left of large parts that cancel.", "At La, Sc and Zr, a coarser mesh of k-points may change the gradient by up to a quarter, or by 0.04 × 10²¹ V/m² where it is small."]}, "run_times": {"this_property": ["r²SCAN single point with electric field gradients (12 atoms, 600 k-points): 80 s on 4 vCPUs (Intel Xeon).", "r²SCAN single point with electric field gradients on a coarser k-mesh as a check (12 atoms, 288 k-points): 1.8 min on 4 vCPUs (Intel Xeon).", "r²SCAN single point (12 atoms, 288 k-points): 19 s on 16 vCPUs (AMD EPYC).", "Together these used 17 vCPU-minutes."]}}